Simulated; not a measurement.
{"formula": "BaAg4As3", "space_group": "P4/mmm", "property": "relaxed structure and formation energy", "method": {"name": "r²SCAN", "program": "dft", "known_error": "On compounds other than oxides and halides in our tests, it missed measured formation enthalpies by 0.06 eV per atom and volumes by 1.6% on average. Its competing phases and elements may have used any of our builds. Put on one zero, their energies agreed within 0.13 meV per atom in nine of ten, but about one magnetic run in fifty ended in another state."}, "notes": ["A learned potential took the relaxation's first steps, and DFT finished it. No distortion of lower symmetry was looked for, except any that an order of spins or orbitals brings, so the crystal may be unstable against one.", "The hull is built from a list of measured and predicted phases of these elements, in the same method. Most of those were relaxed by a learned potential and then loosely by DFT, which in a few left the potential's cell as it was.", "In our tests the cohesive energies of 22 transition metals missed by 0.4 eV per atom on average, and a compound carries its elements' errors in proportion.", "The states at the Fermi level are averaged over about 0.1 eV.", "A label such as As1 counts that element's sites, in the structure's order.", "The formation energy is relative to bcc Ba, fcc Ag and black As (not its usual form).", "Our list of phases has no other structure of this formula, so none was compared."], "values": {"formation_energy_eV_per_atom": -0.334, "energy_above_hull_meV_per_atom": 57, "cohesive_energy_eV_per_atom": 3.1, "band_gap_eV": 0.0, "states_at_fermi_level_per_eV_per_atom": 0.27, "unenhanced_sommerfeld_coefficient_mJ_per_K2_per_mol_of_atoms": 0.65, "density_g_per_cm3": 7.4, "volume_Å3_per_atom": 22.25, "magnetic_order": "none", "dimensions_of_bonding": 3, "is_polar": false, "nearest_neighbours_Å": {"As–As": 2.48, "Ag–As": 2.72, "Ba–As": 3.47}, "neighbours": {"Ba": "8 As at 3.47 Å [2 more As at 4.23 Å]", "Ag": "4 As (2 at 2.72 and 2 at 2.75 Å) and 5 Ag (1 at 2.94 and 4 at 3.24 Å) [AgAs₄ tetrahedron, angles 107 to 115°]", "As1": "8 Ag at 2.72 Å", "As2": "1 As at 2.48 Å, 4 Ag at 2.75 Å and 4 Ba at 3.47 Å"}, "shortest_distances_of_other_pairs_Å": {"Ba–Ag": 3.59}, "lowest_mixture_of_other_formulas": [{"formula": "BaAs3", "space_group": "C2/m", "share_of_atoms": 0.5, "formation_energy_eV_per_atom": -0.78, "structure_is_from": "the Materials Project"}, {"formula": "Ag", "share_of_atoms": 0.5}], "energy_above_that_mixture_meV_per_atom": 57}, "structure": {"cell": {"a": 4.587, "c": 8.46}, "sites": [["Ba", "1a", 0, 0, 0], ["Ag", "4i", 0, 0.5, 0.3262], ["As", "1b", 0, 0, 0.5], ["As", "2h", 0.5, 0.5, 0.1467]], "relaxed_in": "r²SCAN", "before_relaxation": {"source": "a calculated one from the Alexandria database", "space_group": "P4/mmm", "cell": {"a": 4.619, "c": 8.568}, "sites": [["Ba", "1a", 0, 0, 0], ["Ag", "4i", 0, 0.5, 0.3258], ["As", "1b", 0, 0, 0.5], ["As", "2h", 0.5, 0.5, 0.1467]]}}, "notes_on_the_results": {"notes": ["Through its 8 As, Ba shares faces with 4 Ba, edges with 4 Ba and 8 Ag, and corners with 16 Ag. Through its 4 As, Ag shares edges with 2 Ba and 5 Ag, and corners with 4 Ba and 10 Ag (Ag–As–Ag 107 to 180°).", "The relaxed crystal is itself among the listed phases, one from Alexandria.", "No lower state came from starting with parallel or opposed spins."]}, "run_times": {"relaxation_and_ground_state": ["The learned potential PET-MAD, first guess at the structure, which DFT may not use (8 atoms): 17 s on 4 vCPUs (AMD EPYC).", "r²SCAN single point, 8 runs: from 8 s (8 atoms, 192 k-points, light settings) to 29 s (16 atoms, 96 k-points, spin-polarised, light settings) on 4 vCPUs (AMD EPYC), summing to 1.9 min.", "r²SCAN single point, 3 runs (16 atoms, 128 k-points, spin-polarised, light settings): 14 s each on 16 vCPUs (AMD EPYC), summing to 42 s.", "r²SCAN relaxation (8 atoms, 192 k-points, 4 steps): 15 s on 4 vCPUs (AMD EPYC).", "r²SCAN single point with band energies (8 atoms, 294 k-points, bands at 126 k-points): 28 s on 4 vCPUs (AMD EPYC).", "Together these used 23 vCPU-minutes."]}}